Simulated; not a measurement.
{"material": "perovskite BaTiO₃ with 1 Ga for Ti and 1 F for O in 8 formula units, in the lowest arrangement found, stress-free", "wanted": "its permittivity, soft modes and gap, as a capacitor's dielectric", "series": ["perovskite ATiO₃ with 1 Ga for Ti and 1 F for O in 8 formula units, in the lowest arrangement found, stress-free: A changes", "perovskite BaTiO₃ with 1 M for Ti and 1 F for O in 8 formula units, in the lowest arrangement found, stress-free: M changes", "perovskite BaTiO₃ with 1 Ga for Ti in 8 formula units, made neutral, in the lowest arrangement found, stress-free: what makes it neutral changes", "perovskite BaMO₃ with 1 Ga for M and 1 F for O in 8 formula units, in the lowest arrangement found, stress-free: M changes"], "method": "Plane-wave PAW DFT in VASP 6.6.1 (a patched build, r10 and r13), at 0 K and without spin, in a neutral periodic cell, Ba₈Ti₇GaO₂₃F. It has a cutoff of 600 eV, mostly the GW potentials, a correction for Pulay stress, and 8 k-points, moved a quarter of a step off Γ. The learned potential PET-MAD relaxed all 3 distinct arrangements of the added and missing atoms. It then searched for distortions from 40 shaken starts, and PBEsol relaxed its lowest 3 minima and went on from the lowest. Each functional relaxed the atoms and the lattice itself, and went on downhill wherever a vibration at Γ was unstable, alone or with a strain, whose stiffness was taken from the learned potential. So only distortions with this cell's period were tried. Force constants are by central differences: along all 117 directions in PBEsol, and along the soft and polar ones (14 in r²SCAN+rVV10 and 16 in the LDA) in the others, with PBEsol's between the rest. Optical permittivities and Born charges are by perturbation theory, which VASP doesn't have for meta-GGAs. So each permittivity that is labelled r²SCAN+rVV10 has that functional's structure and forces, but PBEsol's optical part and Born charges on that structure. For fields of 1 MV/cm, the atoms are relaxed at fixed strain under the field's forces on their zero-field Born charges, with the symmetry that the field leaves. Gaps are on a finer mesh through Γ. A hybrid's is for the r²SCAN+rVV10 structure, as PBEsol's gap there plus the hybrid's change from it on a coarse mesh. The dielectric-dependent hybrid is PBE0 with its share of exact exchange set to 1 over PBEsol's mean optical permittivity there. In r²SCAN+rVV10 the force on an atom of Ga has a numerical ripple as it crosses the real-space grid. That was measured by sliding the whole crystal rigidly, at one k-point, and taken off the force constants, though some of it remains in the structure and in the values in a field. ", "definitions": "Permittivities are relative and at fixed strain, for one domain with classical ions at 0 K, and have no part from moving walls, hopping defects or carriers. a, b and c are the conventional axes of the ideal perovskite structure, as this cell deforms them. Where it shears them, values along a, b and c are along the three perpendicular directions that lie nearest to them. A mean is a third of the trace. A numerical range is for every force constant being 0.1 eV/Å² stiffer or softer, and a permittivity is given as over a value where a direction that carries a dipole is too flat to resolve. The permittivity between two fields is the change in electric displacement over the change in field, each applied to the relaxed cell. An axis's soft mode is the lowest transverse vibration that gives at least a tenth of the ions' permittivity along it, or else the one that gives most. Where several give about a tenth, a slight change in the forces can change which that is. A negative frequency is an imaginary one. A polar distortion is one that allows a polarisation which the ions on their ideal sites wouldn't, and may be only a dopant's off-centring. Shifts are from the nearest ideal sites, less the anions' mean shift. Their polarisation has no part from the electrons, and includes that of the atoms that move around a dopant or vacancy, which isn't ferroelectricity. Space groups hold within 0.012 Å, and coordinations are Hoppe's effective ones. A cell's framework is the bonds of the cations on Ti's sites, up to 1.3 times each one's mean length. The cell counts as its phase while it keeps most of the ideal framework's bonds, gains few others, and keeps roughly its shape, so it may be tilted, distorted, or rebuilt around a dopant.", "known_errors": ["Against measurements, where the first method is judged by marks that were set beforehand. In these checks alone, a cell with any polar distortion counts as having a 1/ε of 0, since none of the measured crystals is ferroelectric.", "1/ε of titanates and KTaO₃ at room temperature, in r²SCAN+rVV10, PBEsol and the LDA: 5 values are off by a mean 46%, 61% and 32%, or with signs −43%, −61% and −12% (mark 20%). That misses. Scored again afterwards, with each polar cell's own permittivity: 5 values are off by a mean 36%, 42% and 32%, or with signs −33%, −41% and −12%.", "1/ε of rutile, titanates and BaZrO₃ under 50 K, in r²SCAN+rVV10, PBEsol and the LDA: 6 values are off by a mean 32%, 49% and 31%, or with signs −27%, −49% and −2.7% (mark 20%). That misses.", "1/ε between undoped oxides or their axes, in r²SCAN+rVV10, PBEsol and the LDA: 20 changes are off by 23%, 24% and 26% of their mean size (mark 50%); the sign is right in 20, 20 and 20 of 20 (mark 80%). That passes. Scored again afterwards, with each polar cell's own permittivity: 20 changes are off by 24%, 26% and 26% of their mean size; the sign is right in 20, 19 and 20 of 20.", "1/ε with doping or alloying, in rutile, perovskites and MgO, where Al in rutile has only a sign, in r²SCAN+rVV10, PBEsol and the LDA: 7 changes are off by 132%, 122% and 136% of their mean size (mark 50%); the sign is right in 8, 5 and 7 of 10 (mark 80%). That misses. Scored again afterwards, with each polar cell's own permittivity: 7 changes are off by 62%, 72% and 63% of their mean size; the sign is right in 8, 6 and 7 of 10.", "Whether a crystal, alloy or strained film is ferroelectric when cold, in r²SCAN+rVV10, PBEsol and the LDA: it's right in 17, 15 and 17 of 19 (mark 80%). That passes.", "SrTiO₃'s permittivity between ±1 MV/cm at room temperature, from a fit that is probably extrapolated, and which of two directions in rutile a field lowers more, in r²SCAN+rVV10, PBEsol and the LDA: 1 value is off by 39%, 54% and 17%, or with signs 39%, 54% and 17% (mark 30%); the sign is right in 1, 1 and 1 of 1 (mark 100%). That misses.", "Undoped oxides' soft modes at room temperature, in r²SCAN+rVV10, PBEsol and the LDA: 11 values are off by a mean 17%, 27% and 15%, or with signs −14%, −27% and −9% (mark 15%). That misses.", "Undoped oxides' lattice constants at room temperature, in r²SCAN+rVV10, PBEsol and the LDA: 12 values are off by a mean 0.2%, 0.3% and 1.2%, or with signs −0.2%, −0.3% and −1.2% (mark 0.5%). That passes.", "Undoped oxides' optical permittivity, which for the first method is PBEsol's on its structure, in r²SCAN+rVV10, PBEsol and the LDA: 7 values are off by a mean 15%, 16% and 15%, or with signs 15%, 16% and 15% (mark 10%). That misses.", "Undoped oxides' gaps, mostly optical ones, in HSE06, the dielectric-dependent hybrid, r²SCAN+rVV10, PBEsol and the LDA: 18 values are off by a mean 8%, 6%, 29%, 42% and 40%, or with signs −2.6%, 3.0%, −29%, −42% and −40% (mark 10%); 11 changes are off by 38%, 20%, 38%, 48% and 43% of their mean size (mark 50%); the sign is right in 10, 11, 10, 9 and 10 of 11 (mark 80%). That passes.", "A ferroelectric cell's permittivity is that of one frozen domain. So a dopant or strain that makes it more polar can lower it here, and yet raise it at room temperature, by bringing the Curie point nearer. No such permittivity has a check against measurements.", "A finer k-mesh moved a soft mode's force constant by up to 0.1 eV/Å² in rutile, anatase and SrTiO₃, which is about 3% of a permittivity of 100, and 30% of one of 1,000. Equivalent axes can differ by as much. Four cases were repeated whole on finer meshes, which moved their gaps by under 1%.", "In the first 63 repeats in Quantum ESPRESSO, with other potentials, PBEsol's 1/ε differed by a median 3%. Soft crystals differed more: KTaO₃'s permittivity was about 330 here and 2,500 there, and BaO's 109 and 75.", "A doped cell is one arrangement, and not an average over them. So the arrangement, and the cell's shape, can decide the sign of a change, and of a trend with the share.", "The learned potential slightly favours polar forms. Of the first 135 cells that were searched again from another seed, two ended lower, by 1 and 4 meV per formula unit. "], "doubts": ["Some of these results are doubtful; see the notes after them."], "static_permittivity_along_a_b_c": {"r²SCAN+rVV10": [107, 27.3, 107], "PBEsol": [132, 30.2, 132], "LDA": [435, 36.0, 435]}, "mean_static_permittivity": {"r²SCAN+rVV10": 80.7, "PBEsol": 98.3, "LDA": 302}, "principal_static_permittivities": {"r²SCAN+rVV10": [24.9, 95.0, 122], "PBEsol": [28.1, 117, 149], "LDA": [34.4, 333, 540]}, "optical_permittivity_along_a_b_c": {"PBEsol on the r²SCAN+rVV10 structure": [5.89, 5.35, 5.89], "PBEsol": [5.93, 5.39, 5.93], "LDA": [6.11, 5.58, 6.11]}, "along c (the most polarisable axis in PBEsol)": {"static_permittivity's_numerical_range": {"r²SCAN+rVV10": [102, 113], "PBEsol": [125, 141], "LDA": [359, 560]}, "permittivity_between_fields_of_±1_MV_per_cm": {"r²SCAN+rVV10": 181, "PBEsol": 179, "LDA": 157}, "polarisation_gained_in_each_field_uC_per_cm2": {"r²SCAN+rVV10": [25.95, 5.92], "PBEsol": [24.99, 6.6], "LDA": [17.71, 9.9]}, "energy_stored_in_each_field_J_per_cm3": {"r²SCAN+rVV10": [3.78, 2.63], "PBEsol": [3.7, 2.82], "LDA": [3.76, 3.64]}}, "soft_mode_along_a_b_c_per_cm": {"r²SCAN+rVV10": [116, 164, 116], "PBEsol": [94, 153, 94], "LDA": [56, 161, 56]}, "its_share_of_the_ions'_permittivity": {"r²SCAN+rVV10": [0.21, 0.19, 0.21], "PBEsol": [0.11, 0.26, 0.11], "LDA": [0.57, 0.19, 0.57]}, "the_cell's_lowest_and_highest_optical_vibration_per_cm": {"PBEsol": [94, 770]}, "gap_eV": {"r²SCAN+rVV10": 2.39, "PBEsol": 2.0, "LDA": 1.81, "HSE06": 3.53, "dielectric-dependent hybrid": 3.59}, "dielectric-dependent_hybrid's_share_of_exact_exchange": 0.175, "space_group": {"r²SCAN+rVV10": "Cm, with a polar distortion", "PBEsol": "Cm, with a polar distortion", "LDA": "Cm, with a polar distortion"}, "a_b_c_A": {"r²SCAN+rVV10": [3.968, 4.075, 3.968], "PBEsol": [3.955, 4.06, 3.955], "LDA": [3.921, 4.003, 3.921]}, "angles_deg": {"r²SCAN+rVV10": [90.1, 90.0, 90.1], "PBEsol": [90.1, 90.0, 90.1], "LDA": [90.0, 90.0, 90.0]}, "volume_per_formula_unit_A3": {"r²SCAN+rVV10": 64.16, "PBEsol": 63.52, "LDA": 61.54}, "mean_polar_shift_of_Ti_along_a_b_c_A": {"r²SCAN+rVV10": [-0.052, 0.158, -0.052], "PBEsol": [-0.047, 0.154, -0.047], "LDA": [-0.019, 0.128, -0.019]}, "polarisation_of_the_ions'_shifts_by_formal_charges_uC_per_cm2": {"r²SCAN+rVV10": 19.1, "PBEsol": 18.7, "LDA": 14.6}, "mean_angle_at_the_anions_that_join_octahedra_deg": {"r²SCAN+rVV10": 174.0, "PBEsol": 174.2, "LDA": 175.8}, "what_explains_them_in_r²SCAN+rVV10": {"by_element": {"Ba": {"mean_bond_A": 2.828, "shortest_bond_A": 2.762, "coordination": 11.9, "largest_shift_A": 0.11, "mean_PBEsol_born_charge_along_a_b_c_e": [2.75, 2.9, 2.75]}, "Ti": {"mean_bond_A": 1.953, "shortest_bond_A": 1.819, "coordination": 5.2, "largest_shift_A": 0.23, "mean_PBEsol_born_charge_along_a_b_c_e": [6.49, 5.4, 6.49]}, "Ga": {"mean_bond_A": 2.01, "shortest_bond_A": 1.972, "coordination": 5.8, "largest_shift_A": 0.08, "mean_PBEsol_born_charge_along_a_b_c_e": [4.47, 3.59, 4.47]}, "O": {"largest_shift_A": 0.06, "mean_PBEsol_born_charge_along_a_b_c_e": [-3.06, -2.71, -3.06]}, "F": {"largest_shift_A": 0.04, "mean_PBEsol_born_charge_along_a_b_c_e": [-1.5, -2.25, -1.5]}}, "framework's_bonds": {"ideal": 48, "lost": 0, "new": 0}, "valence_edge": {"over_the_mean_potential_at_the_oxygen_cores_eV": 122.28, "elements'_shares": {"O": 0.99}}, "conduction_edge": {"over_the_mean_potential_at_the_oxygen_cores_eV": 124.68, "elements'_shares": {"Ti": 0.92, "O": 0.06}}}, "changes": {"from": "perovskite BaTiO₃, stress-free", "1000 over the mean static permittivity": {"r²SCAN+rVV10": -8.1, "PBEsol": -7.7, "LDA": -7.9, "methods_agree_on_the_sign": "yes"}, "the permittivity between fields of ±1 MV/cm along the most polarisable axis": {"r²SCAN+rVV10": 127.6, "PBEsol": 112.6, "LDA": -102.0, "methods_agree_on_the_sign": "no"}, "the gap, in eV": {"r²SCAN+rVV10": -0.36, "PBEsol": -0.32, "LDA": -0.32, "HSE06": -0.34, "dielectric-dependent hybrid": -0.29, "methods_agree_on_the_sign": "yes"}}, "r²SCAN+rVV10_structure": {"cell_A": [[7.935, -0.009, 0.003], [-0.009, 8.151, -0.009], [0.003, -0.009, 7.935]], "fractional_positions": {"Ba": "0.9996 0.0018 0.9983; 0.9999 0.0022 0.4999; 0.9964 0.5070 0.0001; 0.9967 0.5069 0.4967; 0.4986 0.0015 0.9986; 0.4983 0.0018 0.4996; 0.5003 0.5071 0.0003; 0.5001 0.5070 0.4964", "Ti": "0.2440 0.2623 0.2431; 0.2443 0.2705 0.7443; 0.2457 0.7647 0.2496; 0.7438 0.2616 0.2438; 0.7431 0.2623 0.7440; 0.7461 0.7643 0.2461; 0.7496 0.7647 0.7457", "Ga": "0.2495 0.7355 0.7495", "O": "0.2528 0.2457 0.0018; 0.0049 0.2452 0.2525; 0.2511 0.9914 0.2506; 0.2528 0.2459 0.5067; 0.0067 0.2459 0.7528; 0.2507 0.7491 0.0020; 0.0015 0.7467 0.2507; 0.2511 0.4879 0.2504; 0.2507 0.7493 0.4987; 0.9987 0.7493 0.7507; 0.2505 0.4936 0.7505; 0.7526 0.2451 0.0044; 0.5044 0.2451 0.2526; 0.7513 0.9904 0.2513; 0.7525 0.2452 0.5049; 0.5018 0.2457 0.7528; 0.7506 0.9914 0.7511; 0.7507 0.7467 0.0035; 0.5035 0.7467 0.2507; 0.7510 0.4886 0.2510; 0.7507 0.7467 0.5015; 0.5020 0.7491 0.7507; 0.7504 0.4879 0.7511", "F": "0.2511 0.0003 0.7511"}}, "notes_on_the_results": {"doubts": ["In the LDA a vibration that carries a dipole is so soft that the static permittivity along c (the most polarisable axis in PBEsol) is uncertain by more than 20%.", "The functionals differ more than twofold on the static permittivity along c (the most polarisable axis in PBEsol).", "In r²SCAN+rVV10, PBEsol and the LDA a field of 1 MV/cm seems to switch the cell to another polarisation or form, which may even lie slightly lower, so the permittivity between the fields includes that jump, and may not be reversible.", "In r²SCAN+rVV10, PBEsol and the LDA the cell is polar, so its permittivity may be a frozen ferroelectric's, and far from that at room temperature."]}, "run_times": ["a search with the learned potential PET-MAD (40 atoms): 175 s on 16 vCPUs (AMD EPYC).", "PBEsol relaxation in VASP, 4 runs (40 atoms): 323 to 578 s each on 32 vCPUs (AMD EPYC, Intel Xeon).", "PBEsol forces on displaced atoms in VASP, 8 runs (40 atoms): 1,229 to 2,435 s each on 32 vCPUs (AMD EPYC, Intel Xeon).", "r²SCAN+rVV10 relaxation in VASP (40 atoms): 1,388 s on 32 vCPUs (AMD EPYC).", "PBEsol permittivity and Born charges by perturbation theory in VASP, 2 runs (40 atoms): 2,132 to 2,709 s each on 32 vCPUs (AMD EPYC, Intel Xeon).", "r²SCAN+rVV10 forces on displaced atoms in VASP, 5 runs (40 atoms): 1,394 to 1,761 s each on 32 vCPUs (AMD EPYC).", "r²SCAN+rVV10 forces on a crystal that slides across the grid in VASP, 2 runs (40 atoms): 424 to 1,888 s each on 16 vCPUs (AMD EPYC).", "r²SCAN+rVV10 relaxation under constant forces in VASP, 6 runs (40 atoms): 1,145 to 2,188 s each on 32 vCPUs (AMD EPYC, Intel Xeon).", "r²SCAN+rVV10 levels on a fine mesh in VASP (40 atoms): 861 s on 32 vCPUs (Intel Xeon).", "PBEsol relaxation under constant forces in VASP, 3 runs (40 atoms): 249 to 1,211 s each on 32 vCPUs (AMD EPYC).", "PBEsol levels on a fine mesh in VASP, 2 runs (40 atoms): 645 to 813 s each on 32 vCPUs (AMD EPYC).", "LDA relaxation in VASP (40 atoms): 696 s on 32 vCPUs (Intel Xeon).", "LDA forces on displaced atoms in VASP, 2 runs (40 atoms): 647 to 2,085 s each on 32 vCPUs (AMD EPYC).", "LDA permittivity and Born charges by perturbation theory in VASP (40 atoms): 2,963 s on 32 vCPUs (AMD EPYC).", "LDA relaxation under constant forces in VASP, 2 runs (40 atoms): 1,024 to 1,291 s each on 32 vCPUs (AMD EPYC).", "LDA levels on a fine mesh in VASP (40 atoms): 502 s on 32 vCPUs (AMD EPYC).", "HSE06 single point in VASP (40 atoms): 1,251 s on 32 vCPUs (AMD EPYC).", "dielectric-dependent hybrid single point in VASP (40 atoms): 1,391 s on 32 vCPUs (Intel Xeon)."]}